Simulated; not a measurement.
{"formula": "Ga2SnGeS6", "space_group": "Fdd2", "property": "electric field gradients and quadrupole couplings", "method": {"name": "r²SCAN+rVV10", "program": "dft", "known_error": "In our tests on 74 crystals, 83 quadrupole couplings of various elements lay typically 10% from the measured ones, and within 25% four times in five, though small ones can be far off."}, "notes": ["The gradients are for atoms at rest. Vzz is the tensor's principal value of largest size. A coupling is the size of eQVzz/h, for the isotope's tabulated quadrupole moment Q (Stone, IAEA, INDC(NDS)-0833, 2021). A site's number counts its element's sites in the structure's order.", "Spin–orbit coupling is left out, which can move the gradients at and beside Sn. In our tests it moved some heavy elements' by next to nothing, and Bi's in Bi₂Se₃ by over half.", "The remaining notes are on the crystal's structure and ground state.", "The gap in r²SCAN+rVV10 is typically 20 to 30% too narrow, by our tests."], "caution": "Some of these results are doubtful; see the notes after them.", "values": {"sites": {"Ga1": {"Vzz_1e21_V_per_m2": 6.04, "asymmetry": 0.69, "Vzz_axis": "at 86° to its shortest bond (to S)", "isotope": "69Ga", "quadrupole_coupling_size_MHz": 25.0, "highest_NQR_line_MHz": 13.5}, "Ga2": {"Vzz_1e21_V_per_m2": 2.75, "asymmetry": 0.49, "Vzz_axis": "at 83° to its shortest bond (to S)", "isotope": "69Ga", "quadrupole_coupling_size_MHz": 11.4, "highest_NQR_line_MHz": 5.91}, "Sn": {"Vzz_1e21_V_per_m2": 7.31, "asymmetry": 0.76}, "Ge1": {"Vzz_1e21_V_per_m2": -5.56, "asymmetry": 0.29, "isotope": "73Ge", "quadrupole_coupling_size_MHz": 26.3, "highest_NQR_line_MHz": 4.36}, "Ge2": {"Vzz_1e21_V_per_m2": 3.27, "asymmetry": 1.0, "isotope": "73Ge", "quadrupole_coupling_size_MHz": 15.5, "highest_NQR_line_MHz": 2.36}, "S1": {"Vzz_1e21_V_per_m2": 12.7, "asymmetry": 0.81, "isotope": "33S", "quadrupole_coupling_size_MHz": 21.2, "highest_NQR_line_MHz": 11.7}, "S2": {"Vzz_1e21_V_per_m2": -7.92, "asymmetry": 0.48, "isotope": "33S", "quadrupole_coupling_size_MHz": 13.3, "highest_NQR_line_MHz": 6.9}, "S3": {"Vzz_1e21_V_per_m2": -12.0, "asymmetry": 0.45, "isotope": "33S", "quadrupole_coupling_size_MHz": 20.2, "highest_NQR_line_MHz": 10.4}, "S4": {"Vzz_1e21_V_per_m2": -17.9, "asymmetry": 0.59, "isotope": "33S", "quadrupole_coupling_size_MHz": 30.0, "highest_NQR_line_MHz": 15.8}, "S5": {"Vzz_1e21_V_per_m2": 12.5, "asymmetry": 0.38, "isotope": "33S", "quadrupole_coupling_size_MHz": 21.0, "highest_NQR_line_MHz": 10.7}, "S6": {"Vzz_1e21_V_per_m2": -5.6, "asymmetry": 0.97, "isotope": "33S", "quadrupole_coupling_size_MHz": 9.39, "highest_NQR_line_MHz": 5.39}}}, "structure": {"cell": {"a": 7.167, "b": 45.27, "c": 11.646}, "sites": [["Ga", "16b", 0.0075, 0.1844, 0], ["Ga", "16b", 0.0268, 0.1336, 0.2306], ["Sn", "16b", 0.04, 0.3256, 0.0976], ["Ge", "8a", 0, 0, 0.3129], ["Ge", "8a", 0, 0, 0.8022], ["S", "16b", -0.0021, 0.0397, 0.2031], ["S", "16b", 0.0135, 0.3695, 0.924], ["S", "16b", -0.0049, 0.1441, 0.8933], ["S", "16b", 0.0074, 0.2544, 0.1773], ["S", "16b", 0.0172, 0.0392, 0.6861], ["S", "16b", 0.0923, 0.1809, 0.1857]], "relaxed_in": "r²SCAN+rVV10", "starting_structure": "a calculated one from the Materials Project"}, "ground_state": {"method": "r²SCAN+rVV10", "program": "dft", "energy_above_hull_meV_per_atom": 48, "magnetic_order": "none"}, "notes_on_the_results": {"notes": ["By Löwdin's projections, Ga1's p orbital along the axis of Vzz holds 0.54 electrons, and the two across it 0.59 each on average; Ga2's p orbital along the axis of Vzz holds 0.55 electrons, and the two across it 0.58 each on average. These counts move charge from anions to cations, so they compare only between sites with like neighbours, and to about 0.03 electron. In our tests an imbalance of under 0.2 electron followed the gradient poorly.", "Where the asymmetry is near 1, Vzz's sign and axis say little."]}, "run_times": {"this_property": ["r²SCAN+rVV10 single point with electric field gradients (40 atoms, 45 k-points): 45 s on 16 vCPUs (AMD EPYC).", "r²SCAN+rVV10 single point (40 atoms, 45 k-points): 81 s on 16 vCPUs (AMD EPYC).", "Together these used 34 vCPU-minutes."]}}